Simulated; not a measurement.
{"formula": "Ta4VRu3", "space_group": "Pmmm", "property": "relaxed structure and formation energy", "method": {"name": "r²SCAN", "program": "our DFT code", "known_error": "On alloys and other crystals with few anions or none in our tests, it missed measured formation enthalpies by 0.05 eV per atom and volumes by 1.5% on average. Its competing phases and elements may have used any of our builds. Put on one zero, their energies agreed within 0.13 meV per atom in nine of ten, but about one magnetic run in fifty ended in another state."}, "notes": ["A learned potential took the relaxation's first steps, and DFT finished it. No distortion of lower symmetry was looked for, except any that an order of spins or orbitals brings, so the crystal may be unstable against one.", "The values with spin–orbit coupling rest on a further run, with no atom moved. All the others leave it out. In our tests on six compounds, our DFT code and VASP differed by 0.01 eV per atom on average in the coupling's effect on the formation energy.", "The hull is built from a list of measured and predicted phases of these elements, in the same method. Most of those were relaxed by a learned potential and then loosely by DFT, which in a few left the potential's cell as it was.", "In our tests the cohesive energies of 22 transition metals missed by 0.4 eV per atom on average, and a compound carries its elements' errors in proportion.", "The states at the Fermi level are averaged over about 0.1 eV.", "A label such as Ta1 counts that element's sites, in the structure's order.", "The formation energy is relative to bcc Ta, bcc V and hcp Ru."], "caution": "Some of these results are doubtful; see the notes after them.", "values": {"formation_energy_eV_per_atom": -0.383, "energy_above_hull_meV_per_atom": 19, "cohesive_energy_eV_per_atom": 7.31, "band_gap_eV": 0.0, "states_at_fermi_level_per_eV_per_atom": 0.5, "unenhanced_sommerfeld_coefficient_mJ_per_K2_per_mol_of_atoms": 1.19, "density_g_per_cm3": 14.35, "volume_Å3_per_atom": 15.59, "magnetic_order": "none", "formation_energy_with_spin_orbit_eV_per_atom": -0.394, "band_gap_with_spin_orbit_eV": 0.0, "states_at_fermi_level_with_spin_orbit_per_eV_per_atom": 0.5, "dimensions_of_bonding": 3, "is_polar": false, "nearest_neighbours_Å": {"Ta–V": 2.66, "Ta–Ru": 2.69}, "neighbours": {"Ta1": "4 V at 2.73 Å, 4 Ru at 2.75 Å and 6 Ta (4 at 3.10 and 2 at 3.15 Å)", "Ta2": "8 Ru (4 at 2.69 and 4 at 2.73 Å) and 6 Ta (2 at 3.15 and 4 at 3.20 Å)", "Ta3": "2 V at 2.66 Å, 6 Ru (4 at 2.73 and 2 at 2.78 Å) and 6 Ta (2 at 3.10, 2 at 3.15 and 2 at 3.20 Å)", "V": "8 Ta (4 at 2.66 and 4 at 2.73 Å), 2 V at 3.15 Å and 4 Ru at 3.18 Å", "Ru1": "8 Ta (4 at 2.73 and 4 at 2.78 Å) and 6 Ru (4 at 3.12 and 2 at 3.15 Å)", "Ru2": "8 Ta (2 at 2.69, 4 at 2.73 and 2 at 2.75 Å), 4 Ru (2 at 3.12 and 2 at 3.15 Å) and 2 V at 3.18 Å"}, "lowest_mixture_of_other_formulas": [{"formula": "Ta3VRu2", "space_group": "Cmmm", "share_of_atoms": 0.75, "formation_energy_eV_per_atom": -0.393, "structure_is_from": "our own calculations"}, {"formula": "TaRu", "space_group": "P2/m", "share_of_atoms": 0.25, "formation_energy_eV_per_atom": -0.429, "structure_is_from": "our own calculations"}], "energy_above_that_mixture_meV_per_atom": 19}, "structure": {"cell": {"a": 3.147, "b": 4.461, "c": 8.887}, "sites": [["Ta", "1a", 0, 0, 0], ["Ta", "1c", 0, 0, 0.5], ["Ta", "2r", 0, 0.5, 0.2418], ["V", "1f", 0.5, 0.5, 0], ["Ru", "1h", 0.5, 0.5, 0.5], ["Ru", "2s", 0.5, 0, 0.2544]], "relaxed_in": "r²SCAN", "before_relaxation": {"source": "a calculated one from the Alexandria database", "space_group": "Pmmm", "cell": {"a": 3.194, "b": 4.468, "c": 8.91}, "sites": [["Ta", "1a", 0, 0, 0], ["Ta", "1c", 0, 0, 0.5], ["Ta", "2r", 0, 0.5, 0.2421], ["V", "1f", 0.5, 0.5, 0], ["Ru", "1h", 0.5, 0.5, 0.5], ["Ru", "2s", 0.5, 0, 0.2543]]}}, "notes_on_the_results": {"notes": ["Another structure of this formula, one built by analogy with a form of Ta₄NbRu₃, in space group P4/mmm, lies 14 meV per atom below the crystal. That structure has a formation energy of −0.398 eV per atom and 15.6 Å³ per atom, and is listed with 8 atoms in its primitive cell. On its own mesh of k-points, that structure's gap is zero in r²SCAN.", "The relaxed crystal is itself among the listed phases, one from Alexandria.", "No lower state came from starting with parallel or opposed spins."]}, "run_times": {"relaxation_and_ground_state": ["The learned potential PET-OMat, first guess at the structure, which DFT may not use (8 atoms): 11 s on 4 vCPUs (AMD EPYC).", "Our DFT code, r²SCAN single point, 10 runs (8 atoms): from 8 s (252 k-points, light settings) to 24 s (704 k-points) on 4 vCPUs (AMD EPYC), summing to 2.2 min.", "Our DFT code, r²SCAN single point, 5 runs (16 atoms, spin-polarised, light settings): from 11 s (144 k-points) to 16 s (128 k-points) on 16 vCPUs (AMD EPYC), summing to 63 s.", "Our DFT code, r²SCAN relaxation, 2 runs (8 atoms): 9 s (288 k-points, 5 steps) and 12 s (704 k-points, 4 steps) on 16 vCPUs (AMD EPYC).", "Our DFT code, r²SCAN single point with band energies (8 atoms, 378 k-points, bands at 308 k-points): 12 s on 16 vCPUs (AMD EPYC).", "Our DFT code, r²SCAN single point with density of states (8 atoms, 180 k-points, 1,440-point k-mesh for the density of states): 8 s on 16 vCPUs (AMD EPYC).", "Our DFT code, r²SCAN+SOC single point with density of states (8 atoms, 180 k-points, 1,440-point k-mesh for the density of states): 23 s on 16 vCPUs (AMD EPYC).", "Together these used 43 vCPU-minutes."]}}